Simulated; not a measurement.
{"formula": "Cs2SO4", "space_group": "Pnma", "property": "point defect", "of": {"defect": "K on Cs's site", "site": ["Cs", "4c", 0.0121, 0.25, 0.1982]}, "method": {"name": "DD-RSH-CAM supercell at one k-point, with the atoms held where r²SCAN left them after a search in PBEsol, and corrected for its size", "program": "VASP 6.6.1, with our DFT code for the band gap and the permittivities, and pydefect 0.10.1 for the correction"}, "notes": ["VASP then ran DD-RSH-CAM on four of the defect's structures and on the perfect cell, with the atoms held. Those are the states that were stable in r²SCAN or might become so, and the hybrid hasn't tested any other charge. The valence-band top is the perfect cell's highest level, moved by r²SCAN's step from its k-point to the true top, and the gap of 9.9 eV is DD-RSH-CAM's by our DFT code. DD-RSH-CAM's share of exact exchange falls from 100% at short range to 40% at long range, which is the inverse of the crystal's electronic permittivity, and is half way between at 0.4 Å.", "An electron that might trap itself beside it wasn't sought. Only the nearest neighbours are listed, so longer bonds may be left out.", "In our tests on nine oxides of Zn, Cd or main-group metals, DD-RSH-CAM's gap was always wider than the measured one, by 0.7 eV on average. So this gap may be too wide, and levels may lie nearer one edge or both than is given.", "The remaining notes are on the crystal's structure and ground state.", "The gap in r²SCAN is typically 20 to 30% too narrow, by our tests."], "caution": "Some of these results are doubtful; see the notes after them.", "values": {"host_band_gap_eV": 9.92, "stable_charges": null, "transition_levels": [{"charges": "+1/0", "above_valence_band_eV": null, "below_conduction_band_eV": null}]}, "structure": {"cell": {"a": 8.279, "b": 6.259, "c": 10.962}, "sites": [["Cs", "4c", 0.0121, 0.25, 0.1982], ["Cs", "4c", 0.3264, 0.25, 0.9086], ["S", "4c", 0.2587, 0.25, 0.5828], ["O", "4c", 0.2026, 0.25, 0.4536], ["O", "4c", 0.4376, 0.25, 0.5881], ["O", "8d", 0.1949, 0.056, 0.6448]], "relaxed_in": "r²SCAN", "starting_structure": "a measured one from the Crystallography Open Database"}, "ground_state": {"method": "r²SCAN", "program": "our DFT code", "energy_above_hull_meV_per_atom": 0, "magnetic_order": "none"}, "notes_on_the_results": {"notes": ["Charges from +2 to −2 were calculated, in a supercell of 56 atoms whose images lie 10.4 Å apart. There, at one mean-value k-point, away from Γ, VASP relaxed 17 defect structures with PBEsol, and then, with r²SCAN, the best at each charge that the defect held. A relaxation stops, often at its first step in the second functional, once it is predicted to gain under 4 meV more in the first or 8 meV in the second, and that gain is counted. One that runs out of steps may have up to 50 meV left. The size correction (after Kumagai and Oba) uses a static permittivity of 6.4 to 7.0 by axis. Of two sites it is on the one that is lowest at a charge of 0, by 0.09 eV in PBEsol. Its other charges were started only there, and on another site its levels may differ.", "The study in r²SCAN has these doubts. A hole traps itself beside it by 1.08 eV, and in the perfect crystal by 0.98 eV, so the defect hardly binds it, and the energy and levels at a charge of +1 aren't counted. The hybrid ran only on its structures, so a level beside a charge of +1 isn't settled here either.", "As the Fermi level rises through the gap, the defect's charge seems to go from +1 to 0. (+1/0) isn't settled, and came out 1.93 eV above the valence-band top and 7.98 eV below the conduction-band bottom. No negative state was found to be stable in the gap (though the crossing (0/−1) lies only 0.10 eV inside the conduction band).", "Counting from the valence-band top, the study from r²SCAN's energies, in HSE06's gap of 7.0 eV, has (+1/0) at 1.09 eV. That puts (+1/0) 5.93 eV below HSE06's conduction-band bottom. That study's energy at a charge of +1 isn't plain r²SCAN's, whose self-interaction tends to spread a carrier. The trapped hole's energy is taken from its orbital, as calculated in the same structure without that carrier. Not all of that study's levels are settled.", "At a charge of 0, it has 9 O at 2.83 to 3.38 Å and 1 S at 3.50 Å, where Cs had 9 O at 3.06 to 3.38 Å and 1 S at 3.73 Å. At a charge of +1, with one unpaired electron and 92% of the atoms' spin on two O, it has 9 O at 2.90 to 3.51 Å and 1 S at 3.84 Å, where Cs had 9 O at 3.06 to 3.38 Å and 1 S at 3.73 Å, and lies 0.3 Å off the site.", "At a charge of +1, DD-RSH-CAM leaves a force of 2.0 eV/Å, net of any in the perfect cell, on an atom, so that state might gain up to some tenths of an eV by relaxing. With self-interaction taken out, the study in r²SCAN traps a hole 1.09 eV from the valence-band top, at a charge of +1. Methods can differ by half an eV or more on such a carrier, even on one structure.", "The remaining notes are on the crystal's structure and ground state.", "Learned potentials relaxed some other structures of this formula and put them higher, and DFT didn't calculate them, so one may still be lower."], "on_the_method": {"known_error": "This sort of defect wasn't checked systematically, but donors' levels deeper than 0.1 eV were 0.4 eV from measured ones on average, and anion vacancies' 0.2 eV."}}, "run_times": {"this_property": ["Our DFT code, r²SCAN DFPT permittivity and Born charges with their ground state (28 atoms, 24 k-points, further k-points of its own for the field's response): 20 s on 16 vCPUs (AMD EPYC).", "Our DFT code, RPA@r²SCAN dielectric matrix at one q-point with its ground state (28 atoms, 2 k-points, 2,369 empty bands, 100 eV screening cutoff): 3.2 min on 16 vCPUs (Intel Xeon).", "Our DFT code, DD-RSH-CAM single point (28 atoms, 12 k-points): 1.8 min on 16 vCPUs (Intel Xeon).", "Our DFT code, DD-RSH-CAM's screened stand-in single point with band energies (28 atoms, 12 k-points, bands at 1 k-point): 3.2 min on 16 vCPUs (Intel Xeon).", "Our DFT code, r²SCAN single point (28 atoms, 24 k-points): 21 s on 4 vCPUs (Intel Xeon).", "Our DFT code, HSE06 single point with band energies (28 atoms, 12 k-points, bands at 1 k-point): 99 s on 16 vCPUs (Intel Xeon).", "Our DFT code, r²SCAN single point with band energies (28 atoms, 54 k-points, bands at 4 k-points): 9 s on 16 vCPUs (AMD EPYC).", "Our DFT code, r²SCAN DFPT Γ-point phonons, permittivity and Born charges with their ground state (28 atoms, 24 k-points, further k-points of its own for the field's response): 76 s on 16 vCPUs (AMD EPYC).", "pydefect, finite-size charge corrections, 26 runs: 2 to 3 s each on 4 vCPUs, summing to 69 s.", "Its runs, timed or not, include those on the perfect crystal, and the semilocal search for the defect's structures."]}}